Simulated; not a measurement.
{"formula": "GdFe3(BO3)4", "space_group": "R32", "property": "relaxed structure and ground state", "method": {"name": "r²SCANh", "program": "dft", "in_general": "The crystal is relaxed with density functional theory in a plane-wave PAW code, using r²SCANh, a hybrid of r²SCAN with a tenth of exact exchange, with spin. DFT starts from a learned potential's guess (PET-MAD or PET-OMat) where that lies near the starting structure, and from the starting structure too where the guess goes far. A few collinear magnetic orders are tried wherever a moment survives, and the relaxation keeps the starting symmetry unless such an order lowers it. All this is at 0 K, for perfectly ordered crystals, without zero-point energy, spin–orbit coupling, a Hubbard U or long-range dispersion forces. Here r²SCAN relaxes each crystal first and searches its magnetic orders. r²SCANh then relaxes it again on a coarser k-mesh, and its energy is corrected to the usual mesh by the change that r²SCAN shows between the two. That leaves an error of about 2 meV per atom in an insulator, and up to 20 in a metal. Where both functionals give a crystal no moments and a gap of over 0.15 eV, and r²SCAN shows that the coarser mesh displaces its structure, that is corrected in the same way."}, "values": {"volume_Å3_per_atom": 9.96, "density_g_per_cm3": 4.67, "formation_energy_eV_per_atom": -2.486, "band_gap_eV": 3.25, "least_direct_gap_eV": 3.27, "magnetic_order": "antiferromagnetic", "net_spin_moment_μB_per_formula_unit": 0.0, "largest_atomic_spin_moment_μB": 6.92}, "structure": {"cell": {"a": 9.547, "c": 7.571}, "sites": [["Gd", "3a", 0, 0, 0], ["Fe", "9d", 0.5491, 0, 0], ["B", "3b", 0, 0, 0.5], ["B", "9e", 0.4485, 0, 0.5], ["O", "9e", 0.592, 0, 0.5], ["O", "9e", 0.856, 0, 0.5], ["O", "18f", 0.0244, 0.2119, 0.1829]], "relaxed_in": "r²SCANh", "starting_structure": "a measured one from the Crystallography Open Database", "before_relaxation": {"space_group": "R32", "cell": {"a": 9.52, "c": 7.544}, "sites": [["Gd", "3a", 0, 0, 0], ["Fe", "9d", 0.5499, 0, 0], ["B", "3b", 0, 0, 0.5], ["B", "9e", 0.4474, 0, 0.5], ["O", "9e", 0.5913, 0, 0.5], ["O", "9e", 0.8558, 0, 0.5], ["O", "18f", 0.0254, 0.2125, 0.1824]]}}, "measured": ["Measured at 297 K: a = 9.520 Å and c = 7.544 Å (Klimin et al., Acta Crystallographica B, 2005; COD 2100206). The relaxed volume is 0.9% larger. In the measured cell, the relaxed fractional coordinates put every atom within 0.01 Å of its measured place."], "notes_on_the_results": {"notes": ["Relaxed GdFe₃(BO₃)₄: space group R32, 20 atoms in the primitive cell, 9.96 Å³ per atom, 4.67 g/cm³", "Neighbours: Gd has 6 O at 2.36 Å [distorted GdO₆ trigonal prism; 6 more O at 3.16 Å]. Fe has 6 O (2 at 1.97, 2 at 2.02 and 2 at 2.04 Å) [FeO₆ octahedron, angles 77 to 101°]. B1 and B2 have 3 O at 1.37 Å. O1 and O2 have 1 B at 1.37 Å and 2 Fe at 2.02 to 2.04 Å. O3 has 1 B at 1.37 Å, 1 Fe at 1.97 Å (B–O–Fe 132°) and 1 Gd at 2.36 Å. The shortest Fe–Fe distance is 3.19 Å and Gd–Fe 3.77 Å.", "Formation energy: −2.486 eV per atom, from ferromagnetic hcp Gd (space group P6_3/mmc), ferromagnetic bcc Fe (space group Im-3m), α-rhombohedral B (space group R-3m) and O₂ molecules.", "Magnetism: antiferromagnetic, with no net moment. Fe spins are opposed in all of the Fe–Fe pairs at 3.19 Å and in all at 4.37 Å. Gd spins are opposed in all of the Gd–Gd pairs at 6.06 Å and in none at 7.47 Å. The moments within atomic spheres, whose radii are about 0.4 of each atom's shortest bond and so grow with it, are Gd ±6.92, Fe ±4.04, O3 ±0.07 μB. r²SCAN searched the magnetic orders from ten collinear starts, and its best with opposed spins was then relaxed in r²SCANh, as were parallel spins. In r²SCANh it lies 13.7 meV per Gd or Fe atom below them. In r²SCAN itself, the best order with opposed spins lies 27 meV per Gd or Fe atom below parallel spins.", "r²SCAN had relaxed the crystal to 10.03 Å³ per atom.", "Band gap (r²SCANh): 3.25 eV, indirect. The least direct gap is 3.27 eV. That is in the zone of the magnetic cell, which is twice as large as the crystal's primitive cell and folds its bands. On this structure r²SCAN's gap is 1.92 eV, and its least direct gap is 1.96 eV."]}, "run_times": {"this_calculation": ["r²SCAN single point, 11 runs (spin-polarised): from 10 s (20 atoms, 28 k-points, light settings) to 23 s (40 atoms, 14 k-points, light settings) on 4 vCPUs (AMD EPYC), summing to 2.5 min.", "r²SCAN single point, 7 runs (spin-polarised): from 10 s (40 atoms, 16 k-points, light settings) to 29 s (40 atoms, 108 k-points) on 16 vCPUs, summing to 2.1 min.", "r²SCAN relaxation, 2 runs (spin-polarised): 10 s (20 atoms, 54 k-points, 6 steps) and 33 s (40 atoms, 3×3×3 k-mesh, 5 steps) on 16 vCPUs (AMD EPYC).", "r²SCANh single point, 2 runs (spin-polarised): 40 s (20 atoms, 32 k-points) and 95 s (40 atoms, 16 k-points) on 16 vCPUs.", "PBEsol+U single point, 2 runs (spin-polarised): 10 s (40 atoms, 9 k-points) and 16 s (20 atoms, 3×3×3 k-mesh) on 4 vCPUs.", "r²SCANh single point, 2 runs (spin-polarised): 2.0 min (20 atoms, 32 k-points) and 4.4 min (40 atoms, 16 k-points) on 16 vCPUs.", "r²SCANh relaxation, 2 runs (spin-polarised, 5 steps): 83 s (20 atoms, 32 k-points) and 2.6 min (40 atoms, 16 k-points) on 16 vCPUs (AMD EPYC).", "r²SCAN single point with band energies, 2 runs (40 atoms, 108 k-points, spin-polarised): 36 s (bands at 43 k-points) and 47 s (bands at 27 k-points) on 16 vCPUs (AMD EPYC).", "r²SCANh single point with band energies (40 atoms, 3×3×3 k-mesh, bands at 2 k-points, spin-polarised): 2.0 min on 16 vCPUs (AMD EPYC).", "Together these used 5.2 vCPU-hours."]}}